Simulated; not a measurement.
{"formula": "MgInAlO4", "space_group": "P4_122", "property": "electric field gradients and quadrupole couplings", "method": {"name": "r²SCAN", "program": "dft", "known_error": "In our tests on 74 crystals, 83 quadrupole couplings of various elements lay typically 10% from the measured ones, and within 25% four times in five, though small ones can be far off."}, "notes": ["The gradients are for atoms at rest. Vzz is the tensor's principal value of largest size. A coupling is the size of eQVzz/h, for the isotope's tabulated quadrupole moment Q (Stone, IAEA, INDC(NDS)-0833, 2021). A site's number counts its element's sites in the structure's order.", "Spin–orbit coupling is left out, which can move the gradients at and beside In. In our tests it moved some heavy elements' by next to nothing, and Bi's in Bi₂Se₃ by over half.", "The remaining notes are on the crystal's structure and ground state.", "The gap in r²SCAN is typically 20 to 30% too narrow, by our tests."], "values": {"sites": {"Mg": {"Vzz_1e21_V_per_m2": 0.28, "asymmetry": 0.26, "isotope": "25Mg", "quadrupole_coupling_size_MHz": 1.35, "highest_NQR_line_MHz": 0.4}, "In": {"Vzz_1e21_V_per_m2": -6.27, "asymmetry": 0.33, "isotope": "115In", "quadrupole_coupling_size_MHz": 117, "highest_NQR_line_MHz": 19.3}, "Al": {"Vzz_1e21_V_per_m2": -0.43, "asymmetry": 0.54, "Vzz_axis": "at 18° to its shortest bond (to O)", "isotope": "27Al", "quadrupole_coupling_size_MHz": 1.53, "highest_NQR_line_MHz": 0.437}, "O1": {"Vzz_1e21_V_per_m2": -0.46, "asymmetry": 0.4, "isotope": "17O", "quadrupole_coupling_size_MHz": 0.287, "highest_NQR_line_MHz": 0.084}, "O2": {"Vzz_1e21_V_per_m2": 1.13, "asymmetry": 0.26, "isotope": "17O", "quadrupole_coupling_size_MHz": 0.697, "highest_NQR_line_MHz": 0.206}}}, "structure": {"cell": {"a": 6.054, "c": 8.42}, "sites": [["Mg", "4c", 0.2522, 0.2522, 0.375], ["In", "4a", 0, 0.2678, 0], ["Al", "4b", 0.5, 0.2685, 0], ["O", "8d", 0.0363, 0.2739, 0.7435], ["O", "8d", 0.2747, 0.4903, 0.9784]], "relaxed_in": "r²SCAN", "starting_structure": "a calculated one from the Open Quantum Materials Database"}, "ground_state": {"method": "r²SCAN", "program": "dft", "energy_above_hull_meV_per_atom": 51, "magnetic_order": "none"}, "notes_on_the_results": {"notes": ["By Löwdin's projections, Al's p orbital along the axis of Vzz holds 0.43 electrons, and the two across it 0.44 each on average. These counts move charge from anions to cations, so they compare only between sites with like neighbours, and to about 0.03 electron. In our tests an imbalance of under 0.2 electron followed the gradient poorly."]}, "run_times": {"this_property": ["r²SCAN single point with electric field gradients (28 atoms, 108 k-points): 20 s on 4 vCPUs (AMD EPYC).", "r²SCAN single point (28 atoms, 108 k-points): 29 s on 4 vCPUs (AMD EPYC).", "Together these used 3.3 vCPU-minutes."]}}